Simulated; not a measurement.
{"series": "Ir(cyclo[CCH2CH2CHCHCH2CH2CH])(Cp)* (Cp is cyclopentadienyl, C5H5), on the clean faces of conductors", "what_changes": "the face", "about": "These values are gathered from the members' own records, and the series may have further members that aren't given here. A pair of members is compared in the methods that have both. The methods disagree on it if two put it in opposite orders, each by more than any stated margin, and it's otherwise too close to tell if one is within that margin. Signs are counted likewise. A percentage is null where the mean size is within the margin. Agreement between methods doesn't show that they're right.", "quantities": [{"quantity": "the energy of Ir(solid) + 13 CH4(g) → Ir(cyclo[CCH2CH2CHCHCH2CH2CH])(Cp)* + 18 H2(g), in eV", "methods_and_checks": ["Plane-wave PAW DFT. rev-vdW-DF2 made the structures and vibrations, from starts that learned potentials proposed, and r²SCAN+rVV10, optB88-vdW and RPBE are single points on those structures. optB88-vdW is close kin to rev-vdW-DF2, so their agreement shows little, and RPBE has no dispersion, so it binds large fragments too weakly. A star marks what is adsorbed. Each fragment is alone in its cell on a clean face, where a film that grows is crowded and rough. Energies are electronic, with no zero-point energy unless they say so. Against 9 binding energies of H, O and small molecules on Ru, Rh and Ir, derived from measurements, the mean absolute error was 0.33 eV (29% of the mean size) in rev-vdW-DF2, 0.49 (43%) in r²SCAN+rVV10, 0.33 (29%) in optB88-vdW and 0.29 (25%) in RPBE. In rev-vdW-DF2, all of them were too strong. RPBE's error is mostly that of NH₃ and two alkanes, which it binds too weakly or not at all. In rev-vdW-DF2, 7 differences between them of over 0.2 eV (0.61 on average) were 25% off, and 100% had the right sign. So rev-vdW-DF2 missed our pass mark (0.2 eV and 25%, with differences under 50% off and 85% right in sign). Trends between faces are barely tested. No measured case had a halogen, a precursor or a large ligand, or was on Mo or a compound. In all 26 whole reactions that were checked against tabulated enthalpies (of metal halides, carbonyls and RuO₄), all four methods put the way from the gaseous precursor to the film too far uphill, by a mean 1.6 to 1.9 eV a molecule (47% to 57% of the mean size). Their spread doesn't show this error, and how it's shared among the steps is unknown."], "members": [{"member": "Ir(100)", "note": "It has a ring that lies on the slab, and holds its Ir by only one carbon, so it's well on the way to splitting.", "rev-vdW-DF2": 9.85, "r²SCAN+rVV10": 10.94, "optB88-vdW": 10.02, "RPBE": 14.66}, {"member": "Ir(111)", "note": "It has a ring that lies on the slab, and holds its Ir by only one carbon, so it's well on the way to splitting.", "rev-vdW-DF2": 10.95, "r²SCAN+rVV10": 12.11, "optB88-vdW": 11.02, "RPBE": 15.64}, {"member": "Ir(211)", "note": "It has a ring that lies on the slab, and holds its Ir by only one carbon, so it's well on the way to splitting.", "rev-vdW-DF2": 9.14, "r²SCAN+rVV10": 10.06, "optB88-vdW": 9.33, "RPBE": 13.99}], "agreement": {"margin": 0.05, "all methods but RPBE": {"on_each_member's_sign": {"agree": 3, "disagree": 0}, "on_each_pair's_order": {"agree": 3, "disagree": 0}}, "all methods": {"on_each_member's_sign": {"agree": 3, "disagree": 0}, "on_each_pair's_order": {"agree": 3, "disagree": 0}}, "r²SCAN+rVV10 against rev-vdW-DF2": {"on_each_member's_sign": {"agree": 3, "disagree": 0}, "on_each_pair's_order": {"agree": 3, "disagree": 0}, "mean_difference": 1.06, "mean_absolute_difference_as_percent_of_the_mean_size": 10.6, "mean_absolute_difference_in_changes_between_members_as_percent_of_their_mean_size": 13.3}, "optB88-vdW against rev-vdW-DF2": {"on_each_member's_sign": {"agree": 3, "disagree": 0}, "on_each_pair's_order": {"agree": 3, "disagree": 0}, "mean_difference": 0.143, "mean_absolute_difference_as_percent_of_the_mean_size": 1.4, "mean_absolute_difference_in_changes_between_members_as_percent_of_their_mean_size": 6.6}, "RPBE against rev-vdW-DF2": {"on_each_member's_sign": {"agree": 3, "disagree": 0}, "on_each_pair's_order": {"agree": 3, "disagree": 0}, "mean_difference": 4.78, "mean_absolute_difference_as_percent_of_the_mean_size": 47.9, "mean_absolute_difference_in_changes_between_members_as_percent_of_their_mean_size": 8.8}}}]}